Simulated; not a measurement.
{"material": "amorphous SiO₂/largely crystalline HfO₂ with an oxide layer of 50% Ga and 50% Li", "family": "dipole layers between amorphous silica and largely crystalline hafnia", "design": {"dopant": "Li", "codopant": "Ga", "share": 50}, "added_cations_1e14_per_cm2": {"Ga": 3.63, "Li": 3.63}, "method": "Learned potentials made this structure. NEP89 quenched the two films, and PET-MAD relaxed them, and then, with every mass set to 25 u, melted the middle of the stack at 5000 K, held it at 3200 K for 4.5 ps, cooled it to 1400 K in 9 ps and then to 100 K, and relaxed it. r²SCAN at 500 eV (PAW, Γ point, dipole correction) then relaxed it for up to 12 steps, towards 0.12 eV/Å. Atoms tagged 0 stayed where the potentials put them, and those tagged 2 moved as one body. The undoped stacks' and crystalline oxides' values were calculated beforehand in the DFT code, with the same PAW files. A threshold shift is the vacuum step of a blank, which is the same stack with a layer of HfO₂, less this stack's.", "check_against_measurements": "This method missed its check: for six elements, differences between mean shifts were 0.32 V off, where 0.25 was allowed and predicting no change gives 0.44. That supports a large change's direction, and not its size. The other quantities are unchecked. No measured shift was compared for Ga. No measured shift was compared for Li.", "limits": "There is no silicon channel, gate metal or fixed charge, and the layer was put at the interface by hand. The potentials have no explicit long-range electrostatics. PET-MAD's energies favour large dipoles more than r²SCAN's do, so it probably exaggerates differences between layers. The slab's free faces can set its gap. The melt's height is fixed by an assumed volume for each oxide, which the added thickness mostly repeats.", "note": "This is one small glass. Its step scatters from glass to glass by 0.6 to 1.2 V, depending on the layer, so only the mean of many is a prediction. A state's shares are as the DFT code divides it among the atoms, and another division would give other shares.", "zero_of_the_shifts": "The blank only adds HfO₂ to HfO₂, which should shift nothing, yet its vacuum step lies 0.26 ± 0.05 V from that of the stack with no layer, for an unknown cause. So the zero of these shifts is unsure by about that much, and those from the blank were mostly more negative than the measured ones.", "threshold_shift_of_all_cells_V": {"mean": -0.603, "standard_error": 0.082, "cells": 127, "mean_from_the_stack_with_no_layer": -0.336}, "r2SCAN": {"vacuum_step_hafnia_less_silica_eV": -1.378, "slab_gap_eV": 4.331, "highest_filled_state_shares": {"Si": 0.0, "O": 0.94, "Hf": 0.05, "Ga": 0.0, "Li": 0.0}, "lowest_empty_state_shares": {"Si": 0.0, "O": 0.39, "Hf": 0.61, "Ga": 0.0, "Li": 0.0}, "threshold_shift_V": 0.137, "largest_force_left_eV_per_angstrom": 0.112, "dopants": {"Ga": {"effective_coordination_number": 3.8, "oxygen_bond_angstrom": 1.844, "share_of_its_oxygens_on_Si": 0.71, "share_of_its_oxygens_on_Hf": 0.21}, "Li": {"effective_coordination_number": 3.33, "oxygen_bond_angstrom": 1.941, "share_of_its_oxygens_on_Si": 0.43, "share_of_its_oxygens_on_Hf": 0.57}}, "Si_O_Si_bridges": 40, "oxygens_on_one_Si": 16, "O_O_bonds": 0}, "structure_from_the_learned_potentials": {"cell_angstrom": [10.5, 10.5, 28.0], "elements": "Si Si O O O O Si Si O Si Si Si O O Si O O O O O Si Si Si O Si Si O O Si Si O Si O O O O O Si Si O O O O O O O O O O O Si O Si O O O Si O O O Si O O O O O O O O Si Si O O O O O Hf Hf Hf O O O Hf O O O O O Hf O Hf O Hf O O O O Hf O O Hf O Hf Hf Hf O O Hf Hf O Hf O O O O O Hf O O O O O Hf Hf Hf O Hf O Hf O O O O O O Hf O O O O O Hf O Hf O Ga O O O Ga Li Li Ga O O Li Ga Li O O", "tags": "1110111010001000001010101001111100010000111001100100101001011110011001011121111112121222212121211222122211121122221211122121211222111122222211211111111111111111", "positions_angstrom": [[1.156, 8.537, 10.87], [8.096, 1.075, 9.213], [2.009, 5.719, 9.565], [2.651, 1.291, 7.202], [7.278, 2.588, 15.153], [0.4, 1.897, 11.854], [8.597, 2.63, 14.172], [8.625, 1.405, 6.093], [8.056, 8.874, 12.69], [2.862, 2.906, 7.133], [1.826, 6.92, 8.485], [10.411, 3.842, 6.043], [5.379, 5.701, 15.233], [6.499, 3.457, 7.366], [7.624, 4.631, 7.41], [4.256, 3.054, 6.211], [7.015, 5.874, 6.586], [8.949, 10.359, 5.67], [8.676, 4.209, 13.72], [7.37, 8.236, 5.544], [9.553, 1.037, 11.938], [3.783, 0.12, 7.24], [2.924, 4.425, 9.941], [3.461, 9.398, 6.208], [9.171, 9.088, 13.869], [7.291, 8.768, 8.751], [8.755, 1.414, 7.736], [3.405, 0.758, 17.083], [1.958, 5.962, 17.815], [7.712, 3.993, 10.282], [3.647, 3.285, 15.94], [5.174, 4.913, 11.935], [2.096, 7.242, 5.339], [6.136, 8.044, 7.86], [7.091, 1.838, 5.606], [4.909, 3.853, 13.127], [9.135, 4.276, 6.956], [0.604, 6.722, 5.827], [6.324, 7.329, 6.397], [3.176, 3.6, 8.591], [10.072, 10.334, 13.068], [8.363, 1.786, 12.756], [3.702, 1.205, 10.759], [7.843, 4.937, 8.974], [9.776, 2.42, 5.461], [7.6, 8.04, 10.161], [1.379, 8.188, 9.317], [1.421, 3.504, 6.626], [3.222, 7.095, 7.662], [7.48, 2.452, 9.814], [3.409, 7.758, 6.184], [8.639, 8.682, 7.791], [8.525, 7.907, 11.471], [4.869, 7.239, 5.675], [4.381, 9.021, 10.89], [10.0, 7.893, 5.562], [8.78, 8.806, 6.143], [1.882, 9.999, 10.87], [7.026, 10.352, 8.998], [0.279, 5.365, 12.668], [9.208, 5.087, 12.474], [1.546, 9.935, 15.28], [2.18, 3.569, 11.067], [5.224, 0.85, 7.015], [3.758, 9.966, 8.701], [10.084, 8.297, 11.142], [4.323, 4.881, 10.555], [0.204, 5.249, 5.206], [0.657, 6.54, 7.444], [3.476, 10.196, 10.28], [5.748, 2.313, 6.494], [9.091, 0.565, 10.444], [3.562, 5.902, 18.101], [6.217, 2.544, 19.137], [7.93, 2.54, 22.789], [6.16, 0.788, 17.103], [4.115, 7.189, 15.082], [4.987, 4.322, 18.68], [4.988, 7.921, 18.503], [8.983, 3.875, 16.966], [1.369, 4.54, 17.237], [2.68, 6.045, 22.782], [10.212, 7.693, 18.71], [10.372, 2.543, 22.731], [3.687, 9.512, 18.858], [7.932, 6.039, 22.784], [2.674, 9.544, 22.786], [10.326, 7.796, 20.775], [9.077, 7.792, 22.361], [6.372, 7.922, 17.02], [6.49, 9.54, 21.261], [0.895, 1.02, 17.122], [9.078, 0.789, 22.363], [1.99, 7.662, 12.006], [7.603, 4.287, 20.972], [3.75, 8.256, 16.732], [8.696, 0.843, 17.309], [3.824, 0.791, 22.362], [5.076, 0.79, 20.777], [7.605, 0.788, 20.975], [2.346, 2.545, 17.27], [5.077, 7.789, 20.774], [3.824, 7.793, 22.358], [3.826, 4.292, 22.363], [10.165, 0.962, 18.709], [6.236, 9.563, 19.051], [10.161, 7.856, 14.075], [1.24, 6.045, 21.255], [7.408, 9.644, 17.059], [6.024, 6.077, 19.105], [6.49, 6.039, 21.26], [7.604, 7.791, 20.973], [5.076, 4.29, 20.778], [10.328, 0.791, 20.776], [0.906, 9.596, 18.982], [10.373, 6.044, 22.728], [5.342, 3.785, 15.089], [8.904, 9.01, 18.199], [3.692, 2.701, 18.728], [2.354, 7.795, 20.967], [2.355, 0.794, 20.97], [4.933, 6.412, 12.527], [6.489, 2.537, 21.262], [7.57, 2.554, 17.454], [1.238, 9.545, 21.256], [8.512, 9.611, 15.247], [4.819, 0.757, 18.622], [10.368, 9.545, 22.731], [1.241, 2.543, 21.258], [2.679, 2.544, 22.787], [8.92, 2.591, 19.099], [9.082, 6.086, 18.526], [1.083, 5.946, 19.218], [6.132, 4.036, 17.097], [5.115, 9.54, 22.729], [9.077, 4.288, 22.359], [5.121, 2.54, 22.735], [5.123, 6.044, 22.734], [7.926, 9.54, 22.794], [2.355, 4.293, 20.972], [1.299, 7.412, 17.322], [10.045, 4.263, 18.563], [10.327, 4.289, 20.773], [2.203, 9.618, 17.221], [9.135, 4.143, 11.105], [3.968, 7.914, 12.197], [2.399, 6.456, 14.62], [6.651, 4.526, 11.352], [8.408, 6.431, 12.103], [0.909, 0.815, 14.18], [0.46, 3.772, 11.401], [9.806, 0.478, 15.966], [1.047, 6.814, 13.503], [2.488, 1.344, 13.505], [0.98, 2.589, 19.07], [7.35, 6.123, 17.616], [2.342, 1.876, 11.769], [3.352, 10.325, 14.28], [9.984, 1.954, 14.782], [4.174, 8.704, 13.831]]}, "structure_after_r2SCAN": {"cell_angstrom": [10.5, 10.5, 28.0], "elements": "Si Si O O O O Si Si O Si Si Si O O Si O O O O O Si Si Si O Si Si O O Si Si O Si O O O O O Si Si O O O O O O O O O O O Si O Si O O O Si O O O Si O O O O O O O O Si Si O O O O O Hf Hf Hf O O O Hf O O O O O Hf O Hf O Hf O O O O Hf O O Hf O Hf Hf Hf O O Hf Hf O Hf O O O O O Hf O O O O O Hf Hf Hf O Hf O Hf O O O O O O Hf O O O O O Hf O Hf O Ga O O O Ga Li Li Ga O O Li Ga Li O O", "tags": "1110111010001000001010101001111100010000111001100100101001011110011001011121111112121222212121211222122211121122221211122121211222111122222211211111111111111111", "positions_angstrom": [[1.199, 8.596, 10.842], [8.101, 1.078, 9.215], [2.028, 5.734, 9.562], [2.651, 1.291, 7.202], [7.28, 2.744, 15.064], [0.443, 2.002, 11.766], [8.602, 2.762, 14.09], [8.625, 1.405, 6.093], [8.107, 8.982, 12.659], [2.862, 2.906, 7.133], [1.826, 6.92, 8.485], [10.411, 3.842, 6.043], [5.429, 5.894, 15.096], [6.499, 3.457, 7.366], [7.624, 4.631, 7.41], [4.256, 3.054, 6.211], [7.015, 5.874, 6.586], [8.949, 10.359, 5.67], [8.706, 4.338, 13.673], [7.37, 8.236, 5.544], [9.6, 1.137, 11.888], [3.783, 0.12, 7.24], [2.993, 4.477, 9.916], [3.461, 9.398, 6.208], [9.222, 9.217, 13.835], [7.291, 8.768, 8.751], [8.755, 1.414, 7.736], [3.388, 1.028, 17.015], [1.932, 6.227, 17.696], [7.764, 4.008, 10.288], [3.632, 3.555, 15.854], [5.228, 4.999, 11.84], [2.096, 7.242, 5.339], [6.136, 8.044, 7.86], [7.091, 1.838, 5.606], [4.898, 3.974, 13.048], [9.135, 4.276, 6.956], [0.604, 6.722, 5.827], [6.324, 7.329, 6.397], [3.176, 3.6, 8.591], [10.116, 10.463, 13.036], [8.4, 1.907, 12.679], [3.688, 1.323, 10.656], [7.843, 4.937, 8.974], [9.776, 2.42, 5.461], [7.621, 8.067, 10.162], [1.416, 8.214, 9.298], [1.421, 3.504, 6.626], [3.222, 7.095, 7.662], [7.513, 2.468, 9.826], [3.409, 7.758, 6.184], [8.639, 8.682, 7.791], [8.57, 7.992, 11.456], [4.869, 7.239, 5.675], [4.458, 9.197, 10.942], [10.0, 7.893, 5.562], [8.78, 8.806, 6.143], [1.912, 10.058, 10.84], [7.026, 10.352, 8.998], [0.338, 5.469, 12.637], [9.268, 5.186, 12.43], [1.568, 10.114, 15.238], [2.286, 3.702, 11.119], [5.224, 0.85, 7.015], [3.758, 9.966, 8.701], [10.125, 8.379, 11.114], [4.442, 4.919, 10.418], [0.204, 5.249, 5.206], [0.657, 6.54, 7.444], [3.501, 10.284, 10.266], [5.748, 2.313, 6.494], [9.128, 0.592, 10.422], [3.542, 6.143, 17.954], [6.208, 2.828, 19.047], [7.914, 2.829, 22.691], [6.145, 1.051, 17.02], [4.142, 7.37, 15.111], [4.98, 4.588, 18.575], [4.995, 8.205, 18.428], [8.954, 4.165, 16.87], [1.33, 4.806, 17.138], [2.664, 6.334, 22.685], [10.196, 7.966, 18.617], [10.356, 2.832, 22.634], [3.691, 9.8, 18.808], [7.916, 6.328, 22.686], [2.657, 9.833, 22.689], [10.31, 8.085, 20.677], [9.06, 8.081, 22.264], [6.345, 8.182, 16.913], [6.474, 9.829, 21.164], [0.872, 1.29, 17.011], [9.061, 1.078, 22.266], [2.042, 7.735, 11.981], [7.587, 4.576, 20.874], [3.744, 8.523, 16.7], [8.684, 1.096, 17.219], [3.808, 1.08, 22.264], [5.06, 1.079, 20.679], [7.589, 1.077, 20.878], [2.329, 2.809, 17.17], [5.06, 8.078, 20.677], [3.808, 8.082, 22.261], [3.81, 4.581, 22.266], [10.162, 1.233, 18.606], [6.243, 9.839, 18.951], [10.216, 7.986, 14.037], [1.224, 6.334, 21.158], [7.396, 9.902, 16.992], [6.003, 6.354, 18.998], [6.474, 6.328, 21.163], [7.588, 8.08, 20.876], [5.06, 4.579, 20.681], [10.311, 1.08, 20.678], [0.901, 9.878, 18.898], [10.357, 6.333, 22.631], [5.345, 3.981, 15.0], [8.884, 9.287, 18.152], [3.678, 2.985, 18.626], [2.338, 8.084, 20.87], [2.339, 1.083, 20.872], [5.007, 6.512, 12.365], [6.473, 2.826, 21.164], [7.571, 2.813, 17.366], [1.221, 9.834, 21.159], [8.558, 9.768, 15.202], [4.806, 1.052, 18.528], [10.352, 9.834, 22.633], [1.225, 2.832, 21.161], [2.663, 2.833, 22.69], [8.912, 2.865, 18.997], [9.075, 6.366, 18.435], [1.09, 6.227, 19.118], [6.12, 4.275, 16.994], [5.099, 9.829, 22.632], [9.061, 4.578, 22.261], [5.105, 2.829, 22.638], [5.106, 6.333, 22.637], [7.909, 9.829, 22.697], [2.339, 4.582, 20.874], [1.278, 7.683, 17.224], [10.03, 4.537, 18.458], [10.311, 4.578, 20.676], [2.215, 9.876, 17.179], [9.201, 4.225, 11.071], [4.034, 8.006, 12.168], [2.434, 6.614, 14.638], [6.725, 4.56, 11.364], [8.459, 6.522, 12.09], [0.938, 0.989, 14.15], [0.539, 3.897, 11.343], [9.796, 0.672, 15.896], [1.097, 6.918, 13.481], [2.527, 1.46, 13.461], [0.969, 2.865, 18.968], [7.34, 6.387, 17.459], [2.389, 1.988, 11.734], [3.366, 10.427, 14.223], [9.996, 2.118, 14.704], [4.22, 8.805, 13.805]]}, "run_times": ["melt and quench of 2 cells with the learned potential PET-MAD, 64 runs (160 atoms): 3,092 to 6,317 s each on 4 vCPUs (AMD EPYC, Intel Xeon).", "r²SCAN relaxation, 128 runs (160 atoms): 94 to 675 s each on 16 vCPUs (AMD EPYC, Intel Xeon).", "HSE06 single point, 4 runs (160 atoms): 408 to 799 s each on 16 vCPUs (AMD EPYC, Intel Xeon)."]}